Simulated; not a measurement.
{"fragment": "AlH3(N(CH3)3)", "formula": "AlC3H12N", "covered_by": "Sc*, 12 in the cell, or 10.3 a nm²", "face": "Al₃Sc(111)", "about": "Part of a network of reactions for the thermal atomic layer deposition of Al3Sc on itself. The slab was cut from the crystal at rev-vdW-DF2's lattice (a = 4.094 Å), and is 7.3 Å thick, with its lowest 50% of atoms held and Al and Sc outermost. In rev-vdW-DF2 it had the lowest surface energy of 9 endings of 5 low-index faces that aren't polar, each in its smallest cell, at chemical potentials midway between those of the film's equilibria with its two neighbouring solids. In rev-vdW-DF2's tests of this slab with Cl, CO and an adatom, a finer k-mesh than the energies' moved an energy of adsorption by up to 0.03 eV (2.3%), a wider cell (where the site was the same) by 0.04 eV (2.8%), and more held layers by 0.11 eV (7.6%), where the percentages are of those energies' mean size.", "method": "Plane-wave PAW DFT in our DFT code. rev-vdW-DF2 made the structures and vibrations, from starts that learned potentials proposed, and r²SCAN+rVV10, optB88-vdW and RPBE are single points on those structures. optB88-vdW is close kin to rev-vdW-DF2, so their agreement shows little. RPBE has no dispersion, so it binds large fragments too weakly, to the slab and to each other. A star marks what is adsorbed. Energies are electronic, with no zero-point energy unless they say so. PET-MAD ran with D3 dispersion. The slab is Al48Sc16, with its lowest 32 atoms held, in a cell of 1.16 nm² by 27.5 Å, with a dipole correction. Its k-mesh is 2×2 shifted for structures and 3×3 shifted for energies, which are extrapolated from a Gaussian smearing of 0.2 eV. Each energy had a search for lower electronic states. rev-vdW-DF2's also tested for a magnet, and the other methods have spin only where it found one. But r²SCAN+rVV10, which favours magnets, was tried with spin on this layer in any case. In a bond or a structure the slab's atoms are marked (s) and the layer's (l), and z is from the slab's highest atom under the layer alone. Atoms count as bonded within 1.22 times the sum of their covalent radii plus 0.1 Å, and hollows of different stacking aren't told apart. Wavenumbers are with the slab held still, so by the reduced mass the stretch of a bond to one of its atoms is too low, by up to about half where that atom is much the lighter. The layer is held still too, so the stretch of a heavy atom's bond to one of its light atoms can be several times too low. The layer serves as the surface. Its atoms stay near their places in the lowest arrangement found in which all touch the slab, and none of the slab's moves by over about 1.8 Å. Each energy is taken against that layer alone. Whatever the equation names is added to the whole layer. Whether such a layer would form, or last at a process's temperature, isn't tested here.", "the_layer_alone_in_rev-vdW-DF2": {"copies_by_their_bonds": {"Sc to 3 Al": 8, "Sc to 1 Sc": 4}, "contacts_of_bonding_length_between_copies": {"Sc–Sc": 36}}, "known_errors": ["Against 9 binding energies of H, O and small molecules on Ru, Rh and Ir, derived from measurements, the mean absolute error was 0.33 eV (29% of the mean size) in rev-vdW-DF2, 0.49 (43%) in r²SCAN+rVV10, 0.33 (29%) in optB88-vdW and 0.29 (25%) in RPBE. In rev-vdW-DF2, all of them were too strong. RPBE's error is mostly that of NH₃ and two alkanes, which it binds too weakly or not at all. In rev-vdW-DF2, 7 differences between them of over 0.2 eV (0.61 on average) were 25% off, and 100% had the right sign. So rev-vdW-DF2 missed our pass mark (0.2 eV and 25%, with differences under 50% off and 85% right in sign). Trends between faces are barely tested. No measured case had a halogen, a precursor or a large ligand, or was on Mo or a compound.", "In all 26 whole reactions that were checked against tabulated enthalpies (of metal halides, carbonyls and RuO₄), all four methods put the way from the gaseous precursor to the film too far uphill, by a mean 1.6 to 1.9 eV a molecule (47% to 57% of the mean size). Their spread doesn't show this error, and how it's shared among the steps is unknown.", "That check is of clean faces. Among spectators only two values were checked, water's binding among O on Ru and CO's barrier to burning among O on Rh (with 0.44 of a layer, against the measured 0.5), and the mean absolute error was 0.18 eV (20% of the mean size) in rev-vdW-DF2, 0.33 (37%) in r²SCAN+rVV10, 0.18 (21%) in optB88-vdW and 0.27 (30%) in RPBE. These are too few for a pass.", "A lower arrangement may exist. A fragment that is no step's reactant has seldom had such a start.", "Of 161 random states and tops on covered faces, a search twice as long from another seed found one lower by over 0.1 eV for 29 (18%), by 1.12 eV at most, and only a higher one for 25. It found one for 1 of the 2 that had none.", "In 14 random cases with no spin in the narrower cells, VASP's r²SCAN+rVV10 gave the saddles' heights over their two ends within 0.008 eV of this program's on average (1.0% of their mean size), and 0.04 eV at worst."], "search": "The learned potential PET-MAD relaxed 112 starts, and then 96 changes to the lowest. The starts brought the free molecule down onto the layer, and as that could bond its centre to the surface, 72 more were docked. Another learned potential relaxed the lowest again, with more starts. DFT relaxed 4 of the proposed structures.", "reaction": "AlH3(N(CH3)3)(g) → AlH3(N(CH3)3)*", "its_energy_eV": {"covered": {"rev-vdW-DF2": -2.72, "r²SCAN+rVV10": -2.92, "optB88-vdW": -2.73, "RPBE": -1.88, "range": "1.04 eV, 41% of their mean size (0.20 eV without RPBE)", "signs": "agree"}}, "in_rev-vdW-DF2": {"bonded": "Al to 4 Sc; H to 1 Sc; H to 3 Sc; H to 2 Sc", "bonds_to_the_slab_Å": {"Al1–Sc(l)": [2.71, 2.98, 3.07, 3.09], "H15–Sc(l)": [2.07], "H16–Sc(l)": [1.96, 1.99, 2.0], "H17–Sc(l)": [2.11, 2.12]}, "own_bonds_Å": {"Al1–N6": 2.12, "C2–N6": 1.48, "N6–C7": 1.48, "N6–C11": 1.48, "Al1–H15": 1.72, "Al1–H16": 1.91, "Al1–H17": 1.92}, "bader_charge_e": -1.64, "bader_charges_e": {"Al1": 0.98, "C2": 0.29, "N6": -1.12, "C7": 0.26, "C11": 0.29}, "work_function_eV": {"the_layer_alone": 3.72, "with_it": 2.57}, "wavenumbers_cm-1": "46 55 66 110 129 158 229 251 258 289 296 303 352 411 418 473 684 791 812 889 984 986 1003 1033 1061 1077 1083 1162 1204 1229 1234 1276 1350 1374 1389 1422 1425 1432 1437 1448 1452 1464 2899 2915 2920 2967 2979 3002 3010 3033 3049", "structure_Å": "Al1 0.00 0.00 4.49; C2 0.29 -1.33 7.15; H3 0.59 -2.22 6.58; H4 -0.80 -1.30 7.20; H5 0.71 -1.38 8.17; N6 0.78 -0.12 6.46; C7 2.26 -0.15 6.38; H8 2.70 -0.10 7.39; H9 2.58 -1.09 5.91; H10 2.61 0.71 5.79; C11 0.34 1.10 7.18; H12 0.71 1.99 6.64; H13 -0.76 1.14 7.20; H14 0.73 1.10 8.21; H15 -1.47 -0.77 4.96; H16 -0.79 -0.46 2.81; H17 1.03 -1.57 4.11; Sc(l) -0.04 1.24 2.08; Sc(l) 0.02 -2.23 2.38; Sc(l) -2.68 -0.53 3.30; Sc(l) 2.65 -0.68 3.06"}, "notes": ["So that value says nothing of the layer's effect, and isn't given."], "doubts": ["Some of these results are doubtful; see the notes after them."], "notes_on_the_results": {"doubts": ["AlH3(N(CH3)3)* has a moment in r²SCAN+rVV10 that differs from rev-vdW-DF2's by over 2 μB, so that energy may include the slab's own magnetism.", "On PET-MAD 83 of 112 starts of AlH3(N(CH3)3)* broke up, so it may split as it lands. Its state is only the lowest that stayed whole.", "The layer alone has a moment in r²SCAN+rVV10 that differs from rev-vdW-DF2's by over 2 μB, so that energy may include the slab's own magnetism."]}, "run_times": ["a search for a fragment's layers with the learned potential PET-MAD (84 atoms): 1,214 s on 16 vCPUs (AMD EPYC).", "anneals by molecular dynamics, and relaxations with a learned potential, and not DFT (76 atoms): 94 s on one shared H100.", "relaxations with a learned potential, and not DFT, 2 runs (76 to 93 atoms): 1 to 31 s each on one shared H100.", "rev-vdW-DF2 relaxation of a slab in our DFT code, 9 runs (76 to 93 atoms): 57 to 449 s each on 16 vCPUs (AMD EPYC, Intel Xeon).", "rev-vdW-DF2 single point on a slab in our DFT code, with a search for lower electronic states, 4 runs (76 to 93 atoms): 24 to 715 s each on 16 vCPUs (AMD EPYC, Intel Xeon).", "a search for a fragment's poses with the learned potential PET-MAD (93 atoms): 1,665 s on 16 vCPUs (AMD EPYC).", "r²SCAN+rVV10 single point on a slab in our DFT code, with a search for lower electronic states, 4 runs (76 to 93 atoms): 164 to 2,993 s each on 16 vCPUs (AMD EPYC, Intel Xeon).", "optB88-vdW single point on a slab in our DFT code, with a search for lower electronic states, 2 runs (76 to 93 atoms): 48 to 58 s each on 16 vCPUs (AMD EPYC).", "RPBE single point on a slab in our DFT code, with a search for lower electronic states, 2 runs (76 to 93 atoms): 51 to 55 s each on 16 vCPUs (Intel Xeon).", "rev-vdW-DF2 force constants of an adsorbate by finite differences in our DFT code, 3 runs (93 atoms): 320 to 1,811 s each on 16 vCPUs (AMD EPYC, Intel Xeon)."]}